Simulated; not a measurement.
{"formula": "Ta2IrGa3", "space_group": "P6_3/mmc", "property": "relaxed structure and formation energy", "method": {"name": "r²SCAN", "program": "dft", "known_error": "On alloys and other crystals with few anions or none in our tests, it missed measured formation enthalpies by 0.05 eV per atom and volumes by 1.5% on average. Its competing phases and elements may have used any of our builds. Put on one zero, their energies agreed within 0.13 meV per atom in nine of ten, but about one magnetic run in fifty ended in another state."}, "notes": ["A learned potential took the relaxation's first steps, and DFT finished it. No distortion of lower symmetry was looked for, except any that an order of spins or orbitals brings, so the crystal may be unstable against one.", "The values with spin–orbit coupling rest on a further run, with no atom moved. All the others leave it out.", "The hull is built from a list of measured and predicted phases of these elements, in the same method. Most of those were relaxed by a learned potential and then loosely by DFT, which in a few left the potential's cell as it was.", "In our tests the cohesive energies of 22 transition metals missed by 0.4 eV per atom on average, and a compound carries its elements' errors in proportion.", "The states at the Fermi level are averaged over about 0.1 eV.", "The formation energy is relative to bcc Ta, fcc Ir and α-Ga.", "Our list of phases has no other structure of this formula, so none was compared."], "values": {"formation_energy_eV_per_atom": -0.412, "energy_above_hull_meV_per_atom": 35, "cohesive_energy_eV_per_atom": 5.67, "band_gap_eV": 0.0, "states_at_fermi_level_per_eV_per_atom": 0.42, "unenhanced_sommerfeld_coefficient_mJ_per_K2_per_mol_of_atoms": 0.99, "density_g_per_cm3": 13.93, "volume_Å3_per_atom": 15.17, "magnetic_order": "none", "formation_energy_with_spin_orbit_eV_per_atom": -0.412, "band_gap_with_spin_orbit_eV": 0.0, "states_at_fermi_level_with_spin_orbit_per_eV_per_atom": 0.42, "dimensions_of_bonding": 3, "is_polar": false, "nearest_neighbours_Å": {"Ga–Ga": 2.47, "Ir–Ga": 2.52, "Ta–Ta": 2.86}, "neighbours": {"Ta": "4 Ta (1 at 2.86 and 3 at 3.17 Å), 9 Ga (6 at 2.93 and 3 at 2.97 Å) and 3 Ir at 3.01 Å", "Ir": "6 Ga at 2.52 Å and 6 Ta at 3.01 Å [icosahedron]", "Ga": "4 Ga (2 at 2.47 and 2 at 2.63 Å), 2 Ir at 2.52 Å and 6 Ta (4 at 2.93 and 2 at 2.97 Å) [icosahedron]"}, "lowest_mixture_of_other_formulas": [{"formula": "Ta3Ga2", "space_group": "P4/mbm", "share_of_atoms": 0.471, "formation_energy_eV_per_atom": -0.364, "structure_is_from": "the Materials Project"}, {"formula": "Ir4Ga9", "space_group": "I4_1/acd", "share_of_atoms": 0.377, "formation_energy_eV_per_atom": -0.486, "structure_is_by_analogy": true}, {"formula": "TaIrGa", "space_group": "P-62m", "share_of_atoms": 0.152, "formation_energy_eV_per_atom": -0.614, "structure_is_from": "OQMD"}], "energy_above_that_mixture_meV_per_atom": 35}, "structure": {"cell": {"a": 5.106, "c": 8.06}, "sites": [["Ta", "4f", "1/3", "2/3", 0.0727], ["Ir", "2a", 0, 0, 0], ["Ga", "6h", 0.828, 0.656, 0.25]], "relaxed_in": "r²SCAN", "before_relaxation": {"source": "a calculated one from the Alexandria database", "space_group": "P6_3/mmc", "cell": {"a": 5.155, "c": 8.111}, "sites": [["Ta", "4f", "1/3", "2/3", 0.0732], ["Ir", "2a", 0, 0, 0], ["Ga", "6h", 0.828, 0.656, 0.25]]}}, "notes_on_the_results": {"notes": ["No lower state came from starting with parallel or opposed spins."]}, "run_times": {"relaxation_and_ground_state": ["The learned potential PET-MAD, first guess at the structure, which DFT may not use (12 atoms): 10 s on 4 vCPUs (AMD EPYC).", "r²SCAN single point, 9 runs (12 atoms): from 9 s (240 k-points, light settings) to 21 s (600 k-points) on 4 vCPUs (AMD EPYC), summing to 2.2 min.", "r²SCAN single point, 3 runs (24 atoms, spin-polarised, light settings): from 17 s (147 k-points) to 24 s (120 k-points) on 16 vCPUs (AMD EPYC), summing to 63 s.", "r²SCAN relaxation (12 atoms, 320 k-points, 5 steps): 8 s on 16 vCPUs (AMD EPYC).", "r²SCAN single point with band energies (12 atoms, 320 k-points, bands at 125 k-points): 8 s on 16 vCPUs (AMD EPYC).", "r²SCAN single point with density of states (12 atoms, 144 k-points, 1,152-point k-mesh for the density of states): 18 s on 4 vCPUs (AMD EPYC).", "r²SCAN+SOC single point with density of states (12 atoms, 144 k-points, 1,152-point k-mesh for the density of states): 19 s on 16 vCPUs (AMD EPYC).", "Together these used 37 vCPU-minutes."]}}